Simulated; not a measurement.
{"formula": "LaSc2Ag2", "space_group": "P4/mbm", "property": "plasma frequency and Fermi velocity", "method": {"name": "r²SCAN", "program": "The DFT code and BoltzTraP2 26.3.1", "known_error": "In our tests on 28 metals, its plasma frequencies missed the measured ones by 13% in the median and were mostly too high, most of all in the magnets Fe and FeSn, at 1.7 and 2.6 times the measured."}, "notes": ["BoltzTraP2 interpolated the bands from 1560 irreducible k-points. The sums over the Fermi surface are at 300 K, without spin–orbit coupling. The plasma frequency is Drude's, unscreened. All electrons are taken to have one mean free path λ, which isn't calculated. Correlations that make electrons heavier are left out.", "These are the figures of the magnetic order that is given, and can change much with that order.", "The remaining notes are on the crystal's structure and ground state.", "r²SCAN can give a metal moments that are too large, or that the real one lacks, and can choose the wrong order."], "caution": "The crystal's structure or ground state is in some doubt; see the notes after the results.", "values": {"plasma_frequency_eV": 3.27, "rms_fermi_velocity_1e5_m_per_s": 3.78, "resistivity_times_mean_free_path_1e-16_ohm_m2": 20.2, "lowest_plasma_frequency_eV": 2.6, "highest_plasma_frequency_eV": 4.29, "resistivity_times_mean_free_path_along_best_axis_1e-16_ohm_m2": 13.4, "resistivity_times_mean_free_path_along_worst_axis_1e-16_ohm_m2": 27.2, "spin_polarisation_of_current_percent": 0}, "structure": {"cell": {"a": 8.405, "c": 3.22}, "sites": [["La", "2a", 0, 0, 0], ["Sc", "4g", 0.1395, 0.6395, 0], ["Ag", "4h", 0.3463, 0.8463, 0.5]], "relaxed_in": "r²SCAN", "starting_structure": "a calculated one from the Alexandria database"}, "ground_state": {"method": "r²SCAN", "program": "dft", "energy_above_hull_meV_per_atom": 88, "magnetic_order": "ferromagnetic", "kind_of_order_is_decided_in_this_method": false}, "notes_on_the_results": {"notes": ["The plasma frequency is 2.60 eV in the ab plane and 4.29 along c, with a root mean square of 3.27.", "The resistivity times λ is 27.2 × 10⁻¹⁶ Ω m² in the ab plane and 13.4 along c, with a harmonic mean of 20.2.", "The mean plasma frequency is 2.31 eV for the majority spin and 2.30 eV for the minority spin, which add in squares. In these sums the two spins have 0.38 and 0.27 states per eV and atom, with root-mean-square velocities of 3.48 and 4.18 × 10⁵ m/s. With one relaxation time, the current's spin polarisation is 0%.", "The remaining notes are on the crystal's structure and ground state.", "The magnetic order is undecided, since the lowest states are too close to rank with confidence."]}, "run_times": {"this_property": ["r²SCAN single point with band energies, 11 runs (10 atoms, 360 k-points, spin-polarised): from 16 s (bands at 48 k-points) to 90 s (bands at 520 k-points) on 16 vCPUs, summing to 7.0 min.", "BoltzTraP2, band interpolation and Boltzmann transport, 5 runs (10 atoms): from 4 s (17 bands, 48 irreducible k-points) to 19 s (18 bands, 1,560 irreducible k-points) on 4 vCPUs (AMD EPYC), summing to 44 s.", "Together these used 1.9 vCPU-hours."]}}